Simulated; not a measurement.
{"step": "CH3OH* + Br* → CH3O* + HBr*", "face": "Mo(110)", "about": "Part of a network of reactions for the thermal atomic layer deposition of Mo on itself. The slab was cut from the crystal at rev-vdW-DF2's lattice (a = 3.149 Å), and is 6.7 Å thick, with its lowest 50% of atoms held. In rev-vdW-DF2's tests of this slab with Cl, CO and an adatom, a finer k-mesh than the energies' moved an energy of adsorption by up to 0.03 eV (1.5%), a wider cell (where the site was the same) by 0.02 eV (0.8%), and more held layers by 0.02 eV (0.9%), where the percentages are of those energies' mean size. ", "method": "Plane-wave PAW DFT in our DFT code. rev-vdW-DF2 made the structures and vibrations, from starts that learned potentials proposed, and r²SCAN+rVV10, optB88-vdW and RPBE are single points on those structures. optB88-vdW is close kin to rev-vdW-DF2, so their agreement shows little, and RPBE has no dispersion, so it binds large fragments too weakly. A star marks what is adsorbed. Each fragment is alone in its cell on a clean face, where a film that grows is crowded and rough. Energies are electronic, with no zero-point energy unless they say so. The slab is Mo64, with its lowest 32 atoms held, in a cell of 1.12 nm² by 25 Å, with a dipole correction. Its k-mesh is 2×2 shifted for structures and 3×3 for energies, which are extrapolated from a Gaussian smearing of 0.2 eV. Each energy had a search for lower electronic states. rev-vdW-DF2's also tested for a magnet, and the other methods have spin only where it found one. Wavenumbers are with the slab held still, so by the reduced mass the stretch of a bond to one of its atoms is too low, by up to about half where that atom is much the lighter. Reactants and products are each at their lowest found, and apart, from runs that aren't among those timed here. Atoms count as bonded within 1.22 times the sum of their covalent radii plus 0.1 Å, and hollows of different stacking aren't told apart.", "search": "The learned potential PET-MAD began 36 scans and 80 guesses with the bonds half made, and refined the lowest, which it also tried at 24 other places. Another learned potential climbed from 32 copies of the lowest tops. DFT tried 1 of the lowest paths, and a lower one may exist. Moves between sites and conformers are taken to be faster than the step. One calculator jumped between all these structures, which is the likely cause of any warning on its trajectory's energy.", "known_errors": ["Against 15 barriers of small molecules on Ru, Rh, Ir and NiAl, derived from measurements (three are those of functionals that match molecular beams, one of them RPBE), the mean absolute error was 0.41 eV (46% of the mean size) in rev-vdW-DF2, 0.50 (55%) in r²SCAN+rVV10, 0.35 (39%) in optB88-vdW and 0.16 (18%) in RPBE. On average rev-vdW-DF2 put the 7 from the gas 0.56 eV (77%) too low, the 5 splittings on the surface 0.29 eV (31%) too low and the 3 recombinations 0.28 eV (22%) too high. In rev-vdW-DF2, 29 differences between them of over 0.2 eV (0.87 on average) were 58% off, and 86% had the right sign. So rev-vdW-DF2 missed our pass mark (0.2 eV and 25%, with differences under 50% off and 85% right in sign). RPBE met it. Trends between faces are barely tested. No measured case had a halogen, a precursor or a large ligand, or was on Mo or a silicide.", "A random 162 steps were searched again on PET-MAD alone, about three times as hard and from another seed. In rev-vdW-DF2 its top was over 0.1 eV lower (about 14% of a typical barrier) in 24, and that much higher in 11. Only 10 of the lower ones were converged saddles that lead to the products, and those were at most 0.5 eV lower.", "As a test of the program alone, VASP made r²SCAN+rVV10 single points on the same structures for 1099 steps of smaller fragments without spin. Its barriers differed from our DFT code's by a mean 0.004 eV (0.6% of their mean size), and by at most 0.03."], "outcome": "The top is a saddle that was converged on DFT's forces, with a negative curvature along its mode. DFT relaxations from its two sides gave the structures before and after it. Those could stop at 0.05 eV/Å, so either may be a shelf and no true minimum.", "top_above_the_reactants_eV": {"rev-vdW-DF2": 1.31, "r²SCAN+rVV10": 1.43, "optB88-vdW": 1.29, "RPBE": 1.54, "range": "0.25 eV, 18% of their mean size (0.14 eV without RPBE)"}, "reaction_energy_eV": {"rev-vdW-DF2": 0.98, "r²SCAN+rVV10": 1.08, "optB88-vdW": 0.98, "RPBE": 1.19, "range": "0.21 eV, 20% of their mean size (0.10 eV without RPBE)", "signs": "agree"}, "rates": {"about": "By transition-state theory, at kT/h over the highest in free energy of the top and the two sides, with no tunnelling, diffusion or count of equivalent paths. Where two fragments meet, a constant is per site, and is to be multiplied by both coverages. The adsorbate's atoms vibrate harmonically on a rigid slab, with imaginary modes and those under 50 cm⁻¹ raised to that, which understates the entropy of what is loosely bound.", "°C": [200, 300, 400], "forward": {"rev-vdW-DF2_zero_point_change_to_the_top_eV": -0.17, "rev-vdW-DF2_prefactor_over_the_top_at_300_°C_per_s": "2.0e+12", "log10_rate_constant_per_s": {"rev-vdW-DF2": [0.1, 2.3, 3.8], "r²SCAN+rVV10": [-1.2, 1.2, 2.9], "optB88-vdW": [0.3, 2.4, 3.9], "RPBE": [-2.3, 0.3, 2.1], "range": [2.6, 2.1, 1.8], "range_without_RPBE": [1.5, 1.2, 1.0]}}, "backward": {"rev-vdW-DF2_zero_point_change_to_the_top_eV": -0.03, "rev-vdW-DF2_prefactor_over_the_top_at_300_°C_per_s": "4.2e+12", "log10_rate_constant_per_s": {"rev-vdW-DF2": [9.4, 10.0, 10.4], "r²SCAN+rVV10": [9.3, 9.9, 10.3], "optB88-vdW": [9.5, 10.1, 10.5], "RPBE": [9.2, 9.9, 10.3], "range": [0.3, 0.2, 0.2], "range_without_RPBE": [0.2, 0.2, 0.2]}}}, "in_rev-vdW-DF2": {"apart": {"CH3OH*": "O to 1 Mo", "Br*": "Br to 3 Mo", "HBr*": "Br to 2 Mo", "CH3O*": "O to 3 Mo"}, "along_the_path": {"before": {"eV_against_the_top_on_the_structures_mesh": -1.31, "parting_O5–H6_Å": 0.99, "forming_H6–Br7_Å": 3.1, "bonded": "O to 2 Mo; Br to 3 Mo"}, "top": {"eV_against_the_top_on_the_structures_mesh": 0.0, "parting_O5–H6_Å": 2.17, "forming_H6–Br7_Å": 1.5, "bonded": "O to 2 Mo; Br to 2 Mo"}, "after": {"eV_against_the_top_on_the_structures_mesh": -0.01, "parting_O5–H6_Å": 2.52, "forming_H6–Br7_Å": 1.51, "bonded": "O to 2 Mo; Br to 2 Mo"}}, "at_the_top": {"bonds_to_the_slab_Å": {"O5–Mo(s)": [2.15, 2.16], "Br7–Mo(s)": [2.7, 2.8]}, "own_bonds_Å": {"C1–H2": 1.1, "C1–H3": 1.1, "C1–H4": 1.11, "C1–O5": 1.43, "H6–Br7": 1.5}, "bader_charge_e": -0.7, "bader_charges_e": {"C1": 0.47, "H2": 0.03, "H3": 0.01, "H4": -0.03, "O5": -1.13, "H6": 0.14, "Br7": -0.19}, "work_function_eV": {"clean": 4.84, "with_it": 4.12}, "d_band_centre_of_the_bonded_atoms_when_clean_eV": -0.21, "largest_move_of_a_slab_atom_Å": 0.13, "wavenumbers_cm-1": "205i 65 80 109 112 123 140 235 305 360 438 968 1104 1125 1382 1410 1422 1934 2765 2929 2988", "structure_Å": "C1 0.00 0.00 2.79; H2 -0.50 0.75 3.42; H3 0.28 -0.88 3.38; H4 0.95 0.44 2.39; O5 -0.88 -0.39 1.73; H6 -1.75 -2.06 2.82; Br7 -2.95 -2.85 2.39; Mo(s) -0.37 -1.65 0.05; Mo(s) -1.46 0.90 0.10; Mo(s) -3.34 -1.67 0.00; Mo(s) -2.24 -4.25 0.07"}}, "run_times": ["a search for a fragment's poses with the learned potential PET-MAD (70 atoms): 112 s on 16 vCPUs (AMD EPYC).", "a search for a step's saddles with the learned potential PET-MAD (71 atoms): 1,302 s on 16 vCPUs (AMD EPYC).", "rev-vdW-DF2 search for a saddle and its ends in our DFT code, with the learned potential PET-MAD choosing the steps, 2 runs (71 atoms): 582 to 848 s each on 16 vCPUs (AMD EPYC).", "rev-vdW-DF2 relaxation of a slab in our DFT code (64 atoms): 29 s on 16 vCPUs (AMD EPYC).", "rev-vdW-DF2 single point on a slab in our DFT code, with a search for lower electronic states, 3 runs (64 to 71 atoms): 20 to 318 s each on 16 vCPUs (AMD EPYC).", "r²SCAN+rVV10 single point on a slab in our DFT code, with a search for lower electronic states, 2 runs (64 to 71 atoms): 166 to 207 s each on 16 vCPUs (AMD EPYC).", "optB88-vdW single point on a slab in our DFT code, with a search for lower electronic states, 2 runs (64 to 71 atoms): 41 to 81 s each on 16 vCPUs (AMD EPYC).", "RPBE single point on a slab in our DFT code, with a search for lower electronic states, 2 runs (64 to 71 atoms): 45 to 54 s each on 16 vCPUs (AMD EPYC).", "searches for saddles and their ends with a learned potential, and not DFT (71 atoms): 9 s on one shared H100.", "rev-vdW-DF2 force constants of an adsorbate by finite differences in our DFT code, 2 runs (71 atoms): 276 to 470 s each on 16 vCPUs (AMD EPYC)."]}